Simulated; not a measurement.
{"formula": "CuInS2", "space_group": "P-4m2", "property": "infrared spectrum", "method": {"name": "r²SCAN, from the harmonic vibrations at Γ and the Born charges", "program": "dft", "known_error": "In our tests of r²SCAN on 200 measured infrared and Raman lines of 41 crystals, half of the frequencies were within 1.6% and nine in ten within 7%, soft ones worst, but no intensity was compared with a measurement."}, "notes": ["By symmetry, the optical modes are A1, seen in Raman spectra alone; and 2B2 + 3E, seen in both Raman and infrared spectra.", "The lines are at their harmonic, transverse frequencies. Stability away from Γ wasn't calculated. Intensities are areas, averaged over directions and for a mole of the formula as it's written. A relative one has the largest as 100, and is null where symmetry forbids the line. Brackets give the direction of the field that is absorbed. Only the main shares of the kinetic energy are given. A line with no motion named may still stretch bonds.", "The remaining notes are on the crystal's structure and ground state.", "r²SCAN puts Cu's and Ag's filled d levels too high, so such a compound's gap is typically 0.6 to 1.1 eV too narrow, and can close."], "caution": "Some of these results are doubtful; see the notes after them.", "values": {"infrared_active_lines": 5, "strongest_line_cm-1": 302, "its_intensity_km_per_mol": 397, "total_intensity_km_per_mol": 983, "highest_polar_longitudinal_frequency_cm-1": 329, "lines": [{"frequency_cm-1": 67, "symmetry": "E (⊥ c)", "relative_intensity": 1, "raman_active": true, "kinetic_energy": "Cu 50%, In 35%"}, {"frequency_cm-1": 134, "symmetry": "B2 (∥ c)", "relative_intensity": 2, "raman_active": true, "kinetic_energy": "Cu 73%, In 20%"}, {"frequency_cm-1": 224, "symmetry": "E (⊥ c)", "relative_intensity": 81, "raman_active": true, "kinetic_energy": "S 73%, Cu 23%", "motion": "stretches Cu–S"}, {"frequency_cm-1": 283, "symmetry": "B2 (∥ c)", "relative_intensity": 63, "raman_active": true, "kinetic_energy": "S 67%, In 32%"}, {"frequency_cm-1": 302, "symmetry": "E (⊥ c)", "relative_intensity": 100, "raman_active": true, "kinetic_energy": "S 86%"}, {"frequency_cm-1": 306, "symmetry": "A1", "relative_intensity": null, "raman_active": true, "kinetic_energy": "S 100%"}]}, "structure": {"cell": {"a": 3.932, "c": 5.489}, "sites": [["Cu", "1a", 0, 0, 0], ["In", "1c", 0.5, 0.5, 0.5], ["S", "2g", 0, 0.5, 0.222]], "relaxed_in": "r²SCAN", "starting_structure": "a calculated one from the Open Quantum Materials Database"}, "ground_state": {"method": "r²SCAN", "program": "dft", "energy_above_hull_meV_per_atom": 0, "magnetic_order": "none"}, "notes_on_the_results": {"notes": ["The second strongest line, at 224 cm⁻¹, is 81% as strong as the strongest, so a small error could make them change places.", "The Born charges, as means over directions and each element's atoms, are 0.91 for Cu, 2.89 for In and −1.90 for S."]}, "run_times": {"this_property": ["r²SCAN DFPT Γ-point phonons, permittivity and Born charges with their ground state (4 atoms, 490 k-points, 3,072-point k-mesh for the field's response in a reduced basis): 2.0 min on 16 vCPUs (AMD EPYC)."]}}